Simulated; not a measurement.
{"formula": "Ag3Bi3ZrS8", "space_group": "R-3m", "property": "elastic stiffness", "method": {"name": "r²SCAN, from the stresses under strains of about 1% with the atoms relaxed, at 0 K", "program": "dft", "known_error": "In our tests of r²SCAN on semiconductors and insulators without moments, the bulk modulus was typically 6% from the measured one (167 crystals), and the shear modulus 4%, mostly too high (57)."}, "notes": ["The constants are the independent ones, in Voigt's notation, with x along a and y in the plane of a and b.", "The first three moduli are a polycrystal's, as Hill's means of Reuss's and Voigt's bounds, and they give the sound speeds and the Debye temperature. The hydrostatic bulk modulus is a single crystal's, in the limit of zero pressure. The minimum conductivity is Cahill's estimate of what vibrations alone would carry in the same solid fully disordered, at high temperature, and isn't the crystal's.", "An elastically stable crystal can still have unstable vibrations.", "The values leave out spin–orbit coupling.", "The remaining notes are on the crystal's structure and ground state.", "r²SCAN puts Cu's and Ag's filled d levels too high, so such a compound's gap is typically 0.6 to 1.1 eV too narrow, and can close.", "With spin–orbit coupling a gap in r²SCAN is usually too narrow, so it needn't be nearer the real one than the gap without."], "values": {"bulk_modulus_GPa": 59.0, "shear_modulus_GPa": 19.0, "young_modulus_GPa": 51.4, "poisson_ratio": 0.35, "elastically_stable": true, "elastic_constants_GPa": {"C11": 112, "C12": 45.1, "C13": 41.6, "C33": 67.7, "C44": 10.2, "C14": -1.5}, "density_g_per_cm3": 6.18, "hydrostatic_bulk_modulus_GPa": 56.9, "bulk_modulus_bounds_GPa": [56.9, 61.0], "shear_modulus_bounds_GPa": [16.2, 21.8], "universal_anisotropy_index": 1.8, "bulk_over_shear_modulus": 3.11, "young_moduli_along_x_y_z_GPa": [82.1, 82.1, 45.7], "linear_compressibilities_along_x_y_z_per_TPa": [3.62, 3.62, 10.3], "longitudinal_sound_speed_km_per_s": 3.69, "transverse_sound_speed_km_per_s": 1.75, "mean_sound_speed_km_per_s": 1.97, "debye_temperature_K": 206, "minimum_lattice_thermal_conductivity_W_per_m_K": 0.49}, "structure": {"cell": {"a": 7.983, "c": 18.95}, "sites": [["Ag", "9d", 0.5, 0, 0.5], ["Bi", "9e", 0.5, 0, 0], ["Zr", "3a", 0, 0, 0], ["S", "6c", 0, 0, 0.2462], ["S", "18h", 0.1545, 0.8455, 0.0785]], "relaxed_in": "r²SCAN", "starting_structure": "a calculated one from the Alexandria database"}, "ground_state": {"method": "r²SCAN", "program": "dft", "energy_above_hull_meV_per_atom": 24, "magnetic_order": "none"}, "run_times": {"this_property": ["r²SCAN relaxation in a fixed cell for the elastic constants, 5 runs (15 atoms, 4×4×4 k-mesh, 3 steps): 10 to 20 s each on 16 vCPUs (AMD EPYC), summing to 73 s."]}}